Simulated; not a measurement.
{"formula": "HgBr2", "space_group": "P-3m1", "property": "Bader charges", "method": {"name": "r²SCAN+rVV10, with Bader's analysis of the density", "program": "our DFT code", "known_error": "In our tests on over 100 crystals, our DFT code's and VASP's mean charges of an element differed by 0.01 e in the median, and by about 0.3 e at most, in perchlorates, where our DFT code's match a calculation with all the electrons."}, "notes": ["A Bader charge is not an oxidation state: in a salt it's usually smaller, and in an alloy it also counts how the atoms share the space.", "Our own script averages the atoms' charges, and gives any maximum of the density on a bond between two like atoms of a non-metal or metalloid to those atoms.", "The values leave out spin–orbit coupling.", "The remaining notes are on the crystal's structure and ground state.", "The gap of a halide in r²SCAN+rVV10 is typically 25 to 35% too narrow, by our tests.", "With spin–orbit coupling a gap in r²SCAN+rVV10 is usually too narrow, so it needn't be nearer the real one than the gap without."], "structure": {"cell": {"a": 4.036, "c": 6.243}, "sites": [["Hg", "1a", 0, 0, 0], ["Br", "2d", "1/3", "2/3", 0.2551]], "relaxed_in": "r²SCAN+rVV10", "starting_structure": "a calculated one from the Materials Project"}, "values": {"mean_charges_e": {"Hg": 0.77, "Br": -0.38}, "mean_basin_volumes_Å3": {"Hg": 20.9, "Br": 33.5}}, "ground_state": {"method": "r²SCAN+rVV10", "program": "our DFT code", "energy_above_hull_meV_per_atom": 19, "magnetic_order": "none"}, "notes_on_the_results": {"notes": ["The remaining notes are on the crystal's structure and ground state.", "The crystal's relaxation began in space group P3 with 9 atoms in the primitive cell, and ended within 0.03 Å of the higher symmetry of space group P-3m1.", "The crystal lies 19 meV per atom above another structure of this formula, a measured one (COD 1536375) in space group Cmc2_1."]}, "run_times": {"this_property": ["Our DFT code, r²SCAN+rVV10 single point with Bader charges (3 atoms, 450 k-points): 5 s on 4 vCPUs (AMD EPYC)."]}}